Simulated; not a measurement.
{"formula": "NaMg2TcN4", "space_group": "Pmn2_1", "property": "band gap", "method": {"name": "HSE06, without phonons or spin–orbit coupling, but for the values that name the coupling", "program": "dft", "known_error": "In our tests on 150 semiconductors to which it gave 1 to 4 eV, HSE06 missed the measured gap by 0.3 eV on average, and was up to about 1 eV too narrow in ionic ones."}, "notes": ["HSE06's band edges were sought on its k-mesh, at points where the ground state's bands lie at or near their edges, and where its own levels pointed to a narrower gap. So a place that symmetry doesn't fix is usually taken from those bands, and is only rough.", "Coordinates of k are in the reciprocal axes of the conventional cell."], "values": {"band_gap_eV": 3.08, "gap_type": "indirect, but nearly direct", "valence_top_at": "near k = (0.33, 0.5, 0.36)", "conduction_bottom_at": "zone-boundary point k = (0.5, 0.5, 0.5)", "least_direct_gap_eV": 3.09, "least_direct_gap_at": "zone-boundary point k = (0.5, 0.5, 0.5)", "band_gap_with_spin_orbit_eV": 3.07}, "structure": {"cell": {"a": 7.127, "b": 5.668, "c": 5.356}, "sites": [["Na", "2a", 0, 0.1695, 0], ["Mg", "4b", 0.2454, 0.3241, 0.4852], ["Tc", "2a", 0, 0.8123, 0.4762], ["N", "2a", 0, 0.1275, 0.5431], ["N", "2a", 0, 0.771, 0.1436], ["N", "4b", 0.2049, 0.6717, 0.6011]], "relaxed_in": "r²SCAN", "starting_structure": "a calculated one from the Alexandria database"}, "ground_state": {"method": "r²SCAN", "program": "dft", "energy_above_hull_meV_per_atom": 0, "band_gap_eV": 2.35, "magnetic_order": "none"}, "notes_on_the_results": {"notes": ["At their nearest, the two edges' k-points lie 0.22 Å⁻¹ apart.", "The gap with spin–orbit coupling is HSE06's, less the 0.01 eV that the coupling takes from the gap in r²SCAN on this structure."]}, "run_times": {"this_property": ["HSE06 single point with band energies (16 atoms, 54 k-points, bands at 7 k-points): 81 s on 16 vCPUs (Intel Xeon).", "r²SCAN+SOC single point with band energies (16 atoms, 48 k-points, with a search for the band edges over many further k-points): 76 s on 16 vCPUs (Intel Xeon).", "Together these used 42 vCPU-minutes.", "Of these, the runs added for a study of the band edges with spin–orbit coupling (methods run: r²SCAN+SOC) used 20 vCPU-minutes.", "A calculation may also rest on runs that weren't added for it."]}}